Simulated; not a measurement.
{"title": "SiH₂Cl₂(g) → SiH₂Cl* + Cl*, at two neighbouring top atoms (bare Si and bare Si) on otherwise H-covered Si(111)", "sort": "dissociative adsorption", "process": "epitaxy on Si from the vapour, or its doping, pretreatment or contamination", "equation": "SiH₂Cl₂(g) → SiH₂Cl* + Cl*", "surface": "H-covered Si(111): unreconstructed. Each dangling bond bears H, except at the reacting site. The site is two neighbouring top atoms (Si and Si), which are bare. What it costs to uncover a site isn't counted. In the equation, * marks a group on the surface.", "molecules": ["dichlorosilane"], "series": [{"series": "dissociative adsorption, as the face changes (reaction: SiH₂Cl₂(g) → SiH₂Cl* + Cl*; crystal: Si; cover of the other sites: H)", "what_changes": "the face", "here": "(111), at two neighbouring top atoms (bare Si and bare Si)"}, {"series": "dissociative adsorption, as the reaction changes (crystal: Si; face: (111); cover of the other sites: H; at two neighbouring top atoms (bare Si and bare Si))", "what_changes": "the reaction", "here": "SiH₂Cl₂(g) → SiH₂Cl* + Cl*"}], "method": {"slab": "The slab has 8 atomic layers, and was built at the bulk's r²SCAN+rVV10 lattice constants. Its lowest two layers are held, as is the underside's ending of H. The top's reconstruction and cover were chosen, and weren't tested against others. For this record DFT relaxed all but the 27 held atoms of the slab's 88 (Si₇₂H₁₆), in a periodic cell of 11.53 by 11.53 Å at 120° (1.15 nm²) that is 30 Å high.", "dft": "Plane-wave PAW DFT in our DFT code, with a cutoff of 510 eV (around which the plane waves fade out), a 2×2 mesh of k-points shifted from Γ by 0.5 and 0.5 of a step, Gaussian smearing of 0.02 eV and a dipole correction. Each gas is one molecule in a box, at the same cutoff. Structures were converged on r²SCAN+rVV10's own forces, to 0.03 eV/Å unless a doubt says otherwise, by our optimiser, in which a learned potential only chooses the next point. Each energy is then a single point with a search for lower electronic states, magnetic ones included. The values in HSE06-D3(BJ), rev-vdW-DF2 and RPBE are such single points on r²SCAN+rVV10's structures, and not those methods' own minima or saddles. RPBE has no dispersion term, so can put a state that dispersion binds, as it does a large adsorbed molecule, far too high.", "search": "Paths were searched with the potential PET-MAD (PET-MAD-S 1.6, learned from r²SCAN without spin), with D3(BJ) added. From 2 choices of reacting atoms it relaxed 100 poses with the bonds half made, tried to climb from 8 of them to saddles, and drove the bonds from 10 other starts, and found 10 paths, repeats included. 3 of the lowest paths were then tried in DFT. The record gives one that runs downhill from the gas if there is one, and otherwise the lowest, preferring those without side reactions. Each saddle has a negative curvature in DFT, and was followed down on both sides. A lower path, or another reaction altogether, may exist. Any barrier between the gas and the path's start wasn't searched for in DFT.", "zero_point_terms": "They are harmonic, from the vibrations of 12 atoms at and around the reacting bonds, with all the others held. Each is for r²SCAN+rVV10's own states, and needn't suit a method whose value is between others."}, "known_errors": ["This sort of step missed our check against measurements. Against 3 measured activation energies of hydrides' and HCl's sticking on Si(001) and Ge(001), with zero-point terms added and the lowest of our mechanisms for each, r²SCAN+rVV10 was off by 0.33 eV on average (98% of their mean size), and too low in each. On the same structures the error was 0.26 eV (77%) in HSE06-D3(BJ), 0.21 eV (62%) in rev-vdW-DF2, 0.19 eV (57%) in RPBE. An apparent activation energy of sticking is only a rough measure of the saddle's energy from the gas.", "In 94 random steps of this kind, a second search with two to four times the tries found a path more than 0.1 eV lower, or one with no barrier, in 6, where barriers averaged 1.0 eV. Six slower ones hadn't ended, and neither search can find a mechanism that wasn't among its routes.", "On our structures, mostly of non-metals, VASP's single points repeated 133 of r²SCAN+rVV10's barriers to 0.008 eV on average (1% of their mean size), and 159 reaction energies to 0.012 eV (1%). A finer k-mesh moved such values by under 0.01 eV on average (under 1%), and by 0.17 eV at most.", "Energies are electronic ones, extrapolated to no smearing, with no zero-point, thermal or entropy terms and no spin–orbit coupling. They hold for this slab and coverage, and the slab's size wasn't varied for this case."], "reacting_bonds": {"site_and_mechanism": "SiH₂Cl goes to a surface Si atom and Cl to the other", "bonds_to_form": ["Si89–Si5", "Cl90–Si1"], "bonds_to_break": ["Si89–Cl90"]}, "outcome": "One saddle was found on the path.", "values": [{"quantity": "barrier", "definition": "The energy of the saddle less that of the adsorbed complex. The path itself starts 0.09 eV above the latter, and no barrier between those two was calculated. In rev-vdW-DF2 and RPBE, another of the path's saddles or minima gives a larger value, which is the one given.", "eV": {"r²SCAN+rVV10": 0.11, "HSE06-D3(BJ)": 0.07, "rev-vdW-DF2": 0.04, "RPBE": 0.05}, "agreement": "The slab's 3 methods with dispersion span 0.07 eV, or 64% of r²SCAN+rVV10's value.", "zero_point_term_to_add_eV": {"r²SCAN+rVV10": -0.01}}, {"quantity": "saddle's energy from the gas", "definition": "The energy of the saddle less that of the reactants apart. It's negative where the saddle lies below the gas's level.", "eV": {"r²SCAN+rVV10": -0.21, "HSE06-D3(BJ)": -0.41, "rev-vdW-DF2": -0.45, "RPBE": 0.2}, "agreement": "The slab's 3 methods with dispersion agree on the sign, and span 0.24 eV, or 114% of r²SCAN+rVV10's value. RPBE, without dispersion, has the opposite sign to r²SCAN+rVV10.", "zero_point_term_to_add_eV": {"r²SCAN+rVV10": 0.0}}, {"quantity": "reverse barrier", "definition": "The energy of the saddle less that of the path's end.", "eV": {"r²SCAN+rVV10": 2.31, "HSE06-D3(BJ)": 2.33, "rev-vdW-DF2": 2.13, "RPBE": 2.04}, "agreement": "The slab's 3 methods with dispersion span 0.20 eV, or 9% of r²SCAN+rVV10's value.", "zero_point_term_to_add_eV": {"r²SCAN+rVV10": -0.03}}, {"quantity": "largest rise", "definition": "Each method's own largest rise from one state to a later one, between the reactants and the products, among the states that it calculated. In r²SCAN+rVV10 it's from the adsorbed complex to the saddle.", "eV": {"r²SCAN+rVV10": 0.11, "HSE06-D3(BJ)": 0.08, "rev-vdW-DF2": 0.04, "RPBE": 0.2}, "agreement": "The slab's 3 methods with dispersion span 0.07 eV, or 64% of r²SCAN+rVV10's value.", "zero_point_term_to_add_eV": {"r²SCAN+rVV10": -0.01}}, {"quantity": "adsorption energy", "definition": "The energy of the adsorbed complex less that of the reactants apart. It's negative where the gas binds, before it reacts. Only places near the reacting sites were searched.", "eV": {"r²SCAN+rVV10": -0.32, "HSE06-D3(BJ)": -0.49, "rev-vdW-DF2": -0.35, "RPBE": 0.18}, "agreement": "The slab's 3 methods with dispersion agree on the sign, and span 0.17 eV, or 53% of r²SCAN+rVV10's value. RPBE, without dispersion, has the opposite sign to r²SCAN+rVV10.", "zero_point_term_to_add_eV": {"r²SCAN+rVV10": 0.01}}, {"quantity": "reaction energy", "definition": "The energy of the path's end less that of the reactants apart. It's negative where the step releases energy. The product is the minimum in which this path ends, and may not be the lowest.", "eV": {"r²SCAN+rVV10": -2.52, "HSE06-D3(BJ)": -2.75, "rev-vdW-DF2": -2.58, "RPBE": -1.84}, "agreement": "The slab's 3 methods with dispersion agree on the sign, and span 0.23 eV, or 9% of r²SCAN+rVV10's value. RPBE, without dispersion, has the same sign as r²SCAN+rVV10.", "zero_point_term_to_add_eV": {"r²SCAN+rVV10": 0.02}}], "rate_constants": {"about": "log₁₀ of rates in s⁻¹ over one saddle at one site, by harmonic transition-state theory. Each takes its method's energies, and r²SCAN+rVV10's quantum vibrations of the atoms that the zero-point terms cover, with those under 50 cm⁻¹ raised to that. The spread is that of the methods with dispersion. It isn't the whole error, since tunnelling, other paths, anharmonic motion and the other atoms' entropy are left out. None is given where a barrier is too low for the theory, or from a molecule that the method binds by under 3kT. They haven't been checked against measurements, and aren't rates of growth or etching.", "tables": [{"of": "From the gas over the saddle. It's for a free site and an ideal gas at 1 Torr, and holds while adsorbed molecules mostly desorb again. None is given where they would mostly fill the site.", "rates": [{"celsius": 400, "log10_per_second": {"r²SCAN+rVV10": 2.4, "HSE06-D3(BJ)": 3.9, "rev-vdW-DF2": 4.2, "RPBE": -0.7}, "spread_in_decades": 1.8}, {"celsius": 600, "log10_per_second": {"r²SCAN+rVV10": 2.2, "HSE06-D3(BJ)": 3.4, "rev-vdW-DF2": 3.6, "RPBE": -0.2}, "spread_in_decades": 1.4}, {"celsius": 800, "log10_per_second": {"r²SCAN+rVV10": 2.2, "HSE06-D3(BJ)": 3.1, "rev-vdW-DF2": 3.3, "RPBE": 0.2}, "spread_in_decades": 1.1}, {"celsius": 1000, "log10_per_second": {"r²SCAN+rVV10": 2.2, "HSE06-D3(BJ)": 3.0, "rev-vdW-DF2": 3.1, "RPBE": 0.5}, "spread_in_decades": 0.9}]}, {"of": "From the adsorbed complex over the saddle. The molecule can desorb instead, so this doesn't rank gases by how readily they react. In rev-vdW-DF2 another saddle or minimum gives a larger rise, so there the step is probably slower.", "rates": [{"celsius": 400, "log10_per_second": {"r²SCAN+rVV10": 10.9, "HSE06-D3(BJ)": 11.1, "rev-vdW-DF2": null, "RPBE": null}}, {"celsius": 600, "log10_per_second": {"r²SCAN+rVV10": 11.1, "HSE06-D3(BJ)": 11.3, "rev-vdW-DF2": null, "RPBE": null}}, {"celsius": 800, "log10_per_second": {"r²SCAN+rVV10": 11.2, "HSE06-D3(BJ)": 11.3, "rev-vdW-DF2": null, "RPBE": null}}, {"celsius": 1000, "log10_per_second": {"r²SCAN+rVV10": null, "HSE06-D3(BJ)": 11.4, "rev-vdW-DF2": null, "RPBE": null}}]}, {"of": "Backwards from the path's end over the saddle.", "rates": [{"celsius": 400, "log10_per_second": {"r²SCAN+rVV10": -4.7, "HSE06-D3(BJ)": -4.8, "rev-vdW-DF2": -3.3, "RPBE": -2.6}, "spread_in_decades": 1.5}, {"celsius": 600, "log10_per_second": {"r²SCAN+rVV10": -0.7, "HSE06-D3(BJ)": -0.8, "rev-vdW-DF2": 0.3, "RPBE": 0.9}, "spread_in_decades": 1.1}, {"celsius": 800, "log10_per_second": {"r²SCAN+rVV10": 1.8, "HSE06-D3(BJ)": 1.7, "rev-vdW-DF2": 2.6, "RPBE": 3.1}, "spread_in_decades": 0.9}, {"celsius": 1000, "log10_per_second": {"r²SCAN+rVV10": 3.5, "HSE06-D3(BJ)": 3.4, "rev-vdW-DF2": 4.2, "RPBE": 4.6}, "spread_in_decades": 0.8}]}]}, "states": {"about": "All of these are r²SCAN+rVV10's, unless a key names another method. An atom's number is its place in the cell, and a bonded neighbour is any atom within about 1.3 times the sum of the covalent radii, which at a saddle can be a mere contact. Energies count from the surface before the step, with any arriving gas far away. An imaginary wavenumber is from DFT's curvature along a direction that the optimiser's model gave, so its size is a lower limit. Stiff vibrations are the harmonic ones above 1300 cm⁻¹, of the atoms around the reacting bonds alone. Bader's charges are left out where their basins were doubtful, and on a slab with covalent bonds between like atoms, where their signs can mislead. Löwdin's are on another scale, and are too positive by the electrons that their orbitals miss, as their mean shows. Atoms' moments are Hirshfeld's. A slab's gap and edges are those of the whole thin slab at its k-points, surface states and underside included, so they aren't the material's own. Those points omit Γ, so they can overstate even the slab's gap, and serve only to compare states. Where a molecule has no bound empty level, its LUMO is a state of its box. The dipole is the whole cell's, and is positive where its positive end is on top.", "in_order": [{"state": "the surface before the step", "is": "a minimum", "bonded_neighbours_Å": {"Si1": "Si10 2.33, Si14 2.33, Si13 2.33", "Si5": "Si18 2.33, Si14 2.33, Si17 2.33"}, "loewdin_charges_e": {"Si1": 0.03, "Si5": 0.03, "mean of all atoms": 0.04}, "moments_muB": {"cell": 0.0, "Si1": -0.58, "Si5": 0.58}, "gap_eV": {"r²SCAN+rVV10": 1.05, "HSE06-D3(BJ)": 1.42}, "band_edges_from_the_vacuum_eV": {"r²SCAN+rVV10": {"highest_filled": -5.02, "lowest_empty": -3.98}, "HSE06-D3(BJ)": {"highest_filled": -5.24, "lowest_empty": -3.82}}, "dipole_e_Å": -0.02}, {"state": "the arriving gas", "is": "a molecule of SiH₂Cl₂", "lengths_Å": {"Si89–Cl90": 2.04}, "stiff_vibrations_per_cm": [2268, 2280], "bonded_neighbours_Å": {"Si89": "H92 1.47, H93 1.47, Cl90 2.04, Cl91 2.04", "Cl90": "Si89 2.04"}, "loewdin_charges_e": {"Si89": 0.97, "Cl90": -0.24, "mean of all atoms": 0.07}, "homo_lumo_gap_eV": {"r²SCAN+rVV10": 7.38, "HSE06-D3(BJ)": 8.03}}, {"state": "the adsorbed complex", "is": "a minimum off the path, the lowest that was found with the gas whole, which may lie at another site", "energy_eV": -0.32, "lengths_Å": {"Si89–Cl90": 2.05, "Si89–Si5": 3.8, "Cl90–Si1": 3.64}, "stiff_vibrations_per_cm": [2258, 2274], "bonded_neighbours_Å": {"Si1": "Si10 2.32, Si14 2.32, Si13 2.33", "Si5": "Si14 2.32, Si18 2.32, Si17 2.33", "Si89": "H92 1.47, H93 1.47, Cl91 2.04, Cl90 2.05", "Cl90": "Si89 2.05"}, "loewdin_charges_e": {"Si1": 0.03, "Si5": 0.02, "Si89": 0.94, "Cl90": -0.23, "mean of all atoms": 0.04}, "moments_muB": {"cell": 0.0, "Si1": -0.56, "Si5": 0.53}, "gap_eV": {"r²SCAN+rVV10": 1.06, "HSE06-D3(BJ)": 1.44}, "dipole_e_Å": 0.07}, {"state": "the path's start", "is": "a minimum", "energy_eV": -0.23, "lengths_Å": {"Si89–Si5": 3.53, "Cl90–Si1": 2.49, "Si89–Cl90": 2.14}, "stiff_vibrations_per_cm": [2306, 2349], "bonded_neighbours_Å": {"Si1": "Si14 2.33, Si13 2.34, Si10 2.34, Cl90 2.49", "Si5": "Si14 2.36, Si17 2.37, Si18 2.37", "Si89": "H93 1.46, H92 1.46, Cl91 2.05, Cl90 2.14", "Cl90": "Si89 2.14, Si1 2.49"}, "loewdin_charges_e": {"Si1": 0.28, "Si5": -0.25, "Si89": 0.92, "Cl90": -0.12, "mean of all atoms": 0.04}, "gap_eV": {"r²SCAN+rVV10": 1.05, "HSE06-D3(BJ)": 1.44}, "dipole_e_Å": 0.15}, {"state": "the saddle", "is": "a saddle", "energy_eV": -0.21, "lengths_Å": {"Si89–Si5": 3.12, "Cl90–Si1": 2.4, "Si89–Cl90": 2.18}, "angles_deg": {"Cl90–Si89–Si5": 92, "Si89–Cl90–Si1": 123}, "imaginary_wavenumber_per_cm": 59, "stiff_vibrations_per_cm": [2289, 2345], "bonded_neighbours_Å": {"Si1": "Si14 2.32, Si13 2.34, Si10 2.35, Cl90 2.40", "Si5": "Si14 2.35, Si17 2.36, Si18 2.38", "Si89": "H92 1.46, H93 1.46, Cl91 2.08, Cl90 2.18", "Cl90": "Si89 2.18, Si1 2.40"}, "loewdin_charges_e": {"Si1": 0.28, "Si5": -0.23, "Si89": 0.87, "Cl90": -0.09, "mean of all atoms": 0.04}, "gap_eV": {"r²SCAN+rVV10": 1.18, "HSE06-D3(BJ)": 1.6}, "dipole_e_Å": -0.05}, {"state": "the path's end", "is": "a minimum", "energy_eV": -2.52, "lengths_Å": {"Si89–Si5": 2.35, "Cl90–Si1": 2.09, "Si89–Cl90": 4.0}, "stiff_vibrations_per_cm": [2209, 2225], "bonded_neighbours_Å": {"Si1": "Cl90 2.09, Si14 2.34, Si13 2.35, Si10 2.35", "Si5": "Si14 2.35, Si18 2.35, Si17 2.35, Si89 2.35", "Si89": "H92 1.48, H93 1.48, Cl91 2.06, Si5 2.35", "Cl90": "Si1 2.09"}, "loewdin_charges_e": {"Si1": 0.38, "Si5": -0.01, "Si89": 0.63, "Cl90": -0.24, "mean of all atoms": 0.04}, "gap_eV": {"r²SCAN+rVV10": 1.25, "HSE06-D3(BJ)": 1.67}, "dipole_e_Å": -0.22}]}, "structures": {"about": "Positions in Å of the reacting groups and the atoms that hold them, with the vacuum along +z. The slab is periodic in its plane, so two bonded atoms may be printed a cell apart. The minima and saddles are r²SCAN+rVV10's.", "the path's start": "Si1 0.05 2.25 17.33; Si5 1.92 5.54 18.01; Si10 0.00 -0.05 16.89; Si13 -1.95 3.36 16.88; Si14 1.99 3.47 16.89; Si17 0.10 6.61 16.93; Si18 3.76 6.60 16.96; Si89 0.91 3.83 20.93; Cl90 0.03 2.22 19.82; Cl91 0.52 3.30 22.87; H92 2.35 3.77 20.69; H93 0.15 5.04 20.60", "the saddle": "Si1 0.06 2.28 17.37; Si5 1.89 5.50 17.96; Si10 0.00 -0.03 16.94; Si13 -1.95 3.36 16.88; Si14 2.00 3.45 16.82; Si17 0.08 6.60 16.92; Si18 3.75 6.59 16.98; Si89 1.18 4.23 20.72; Cl90 0.20 2.54 19.75; Cl91 0.82 3.60 22.67; H92 2.63 4.10 20.58; H93 0.34 5.42 20.58", "the path's end": "Si1 0.00 2.22 17.62; Si5 1.93 5.54 17.69; Si10 0.00 -0.01 16.89; Si13 -1.93 3.33 16.89; Si14 1.93 3.33 16.89; Si17 0.00 6.66 16.94; Si18 3.84 6.66 16.89; Si89 2.16 5.59 20.03; Cl90 0.01 2.24 19.71; Cl91 0.38 6.04 20.96; H92 2.64 4.29 20.55; H93 3.13 6.65 20.40"}, "run_times": ["relaxations with the learned potential PET-MAD and D3(BJ) (88 atoms): 55 s on 8 vCPUs (AMD EPYC).", "r²SCAN+rVV10 relaxation in our DFT code, with the learned potential PET-MAD choosing the steps, 7 runs (88 to 93 atoms): 64 to 403 s each on 16 vCPUs (AMD EPYC).", "r²SCAN+rVV10 single point in our DFT code, with a search for lower electronic states, 10 runs (88 to 93 atoms): 122 to 241 s each on 16 vCPUs (AMD EPYC).", "search for the step's paths with the learned potential PET-MAD and D3(BJ) (93 atoms): 2,886 s on 16 vCPUs (AMD EPYC).", "r²SCAN+rVV10 relaxation of a molecule in our DFT code, with the learned potential PET-MAD choosing the steps (5 atoms): 17 s on 8 vCPUs (AMD EPYC).", "r²SCAN+rVV10 single point of a molecule in our DFT code, with a search for lower electronic states (5 atoms): 21 s on 8 vCPUs (AMD EPYC).", "r²SCAN+rVV10 search for saddles and their ends in our DFT code, with the learned potential PET-MAD choosing the steps (93 atoms): 1,665 s on 16 vCPUs (AMD EPYC).", "rev-vdW-DF2 single point of a molecule in our DFT code, with a search for lower electronic states (5 atoms): 11 s on 8 vCPUs (AMD EPYC).", "RPBE single point of a molecule in our DFT code, with a search for lower electronic states (5 atoms): 7 s on 8 vCPUs (AMD EPYC).", "HSE06-D3(BJ) single point of a molecule in our DFT code, with a search for lower electronic states (5 atoms): 16 s on 8 vCPUs (AMD EPYC).", "rev-vdW-DF2 single point in our DFT code, with a search for lower electronic states (88 atoms): 106 s on 16 vCPUs (AMD EPYC).", "RPBE single point in our DFT code, with a search for lower electronic states (88 atoms): 96 s on 16 vCPUs (AMD EPYC).", "HSE06-D3(BJ) single point in our DFT code, with a search for lower electronic states (88 atoms): 16 s on one H200.", "rev-vdW-DF2 single points on 4 structures in our DFT code, with a search for lower electronic states (93 atoms): 388 s on 16 vCPUs (Intel Xeon).", "RPBE single points on 4 structures in our DFT code, with a search for lower electronic states (93 atoms): 179 s on 16 vCPUs (AMD EPYC).", "HSE06-D3(BJ) single points on 4 structures in our DFT code, with a search for lower electronic states (93 atoms): 58 s on one H100.", "r²SCAN+rVV10 force constants by finite differences in our DFT code, 5 runs (88 to 93 atoms): 492 to 1,922 s each on 16 vCPUs (AMD EPYC).", "r²SCAN+rVV10 force constants by finite differences in our DFT code (5 atoms): 58 s on 8 vCPUs (AMD EPYC)."]}